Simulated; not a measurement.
{"formula": "Sm3CoAlS7", "space_group": "P6_3", "property": "Bader charges", "method": {"name": "r²SCAN, with Bader's analysis of the density", "program": "our DFT code", "known_error": "In our tests on ten compounds of lanthanides with 4f in the core, our DFT code's charge on the lanthanide was 0.03 to 0.08 e higher than VASP's, and no other element's differed by more."}, "notes": ["Sites are numbered by element in the order of the structure's list, and are given only where an element's atoms differ by 0.05 e or more.", "A Bader charge is not an oxidation state: in a salt it's usually smaller, and in an alloy it also counts how the atoms share the space.", "Our own script averages the atoms' charges, and gives any maximum of the density on a bond between two like atoms of a non-metal or metalloid to those atoms.", "The remaining notes are on the crystal's structure and ground state.", "Sm is calculated as trivalent, with its 4f electrons held in the core, so their moment and levels are left out. Its PAW file is pslibrary's, regenerated with an added f projector that was set by agreement with VASP.", "Sm's empty 4f level may really lie below the conduction band, and narrow the gap.", "r²SCAN can choose the wrong magnetic order, or give one to a crystal that really has none."], "caution": "The crystal's structure or ground state is in some doubt; see the notes after the results.", "values": {"mean_charges_e": {"Sm": 1.98, "Co": 0.94, "Al": 2.36, "S": -1.32}, "charges_of_unlike_sites_e": {"S1": -1.42, "S2": -1.2, "S3": -1.41}, "mean_basin_volumes_Å3": {"Sm": 17.5, "Co": 10.7, "Al": 4.9, "S": 26.7}}, "structure": {"cell": {"a": 9.764, "c": 6.179}, "sites": [["Sm", "6c", 0.1548, 0.3769, 0], ["Co", "2a", 0, 0, 0.3199], ["Al", "2b", "1/3", "2/3", 0.4243], ["S", "2b", "1/3", "2/3", 0.7845], ["S", "6c", 0.0988, 0.2323, 0.5857], ["S", "6c", 0.0928, 0.5698, 0.2755]], "relaxed_in": "r²SCAN", "starting_structure": "a calculated one from the Materials Project"}, "ground_state": {"method": "r²SCAN", "program": "our DFT code", "energy_above_hull_meV_per_atom": 16, "magnetic_order_without_4f_moments": "antiferromagnetic", "kind_of_order_is_decided_in_this_method": false}, "notes_on_the_results": {"notes": ["The remaining notes are on the crystal's structure and ground state.", "In its magnetic order, a distortion shifts atoms by up to 0.02 Å, which is averaged out in the structure that is given.", "Without a U, the gap in r²SCAN of a compound with moments on an open d shell can be several times too narrow."]}, "run_times": {"this_property": ["Our DFT code, r²SCAN single point with Bader charges (48 atoms, 48 k-points, spin-polarised): 7.9 min on 16 vCPUs (AMD EPYC)."]}}